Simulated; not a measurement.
{"property": "hyperfine couplings of a paramagnetic defect, as ESR and ENDOR would see them", "host": "wurtzite AlN", "formula": "AlN", "defect": "Au on a site of Al", "symbol": "Au_Al", "charge": 1, "spin_S": "3/2", "method": "Every coupling is calculated by DFT, and not measured, in the plane-wave PAW program VASP 6.6.1 (a patched build), with the tensors as in Szász, Hornos, Marsman and Gali (Phys. Rev. B 88, 075202). Each is under its method's name: the screened hybrid HSE06; DD-PBE0, an unscreened hybrid with a share of 1/ε∞ = 0.236 of exact exchange (with ε∞ from r²SCAN in our DFT code); the meta-GGA r²SCAN; or the GGA PBEsol. With less exact exchange a trapped carrier tends to spread further. The cell has 160 sites, on r²SCAN's lattice from our DFT code, with the Γ point alone, a cutoff of 400 eV and the PAW files Al_GW, Au and N. The starting structure and the spin came from an earlier search over sites, shapes and spins, in r²SCAN and HSE06 in our DFT code. HSE06 relaxed it at that spin, aiming at forces under 0.05 eV/Å. Each method was then made self-consistent at that one structure and spin, from HSE06's orbitals. To show the one k-point's error, which is probably smaller in the hybrids, PBEsol was also run on a 2×2×2 Monkhorst–Pack mesh. The contact term includes VASP's perturbative term for the core's polarisation at Au and N, which VASP finds with a GGA's potential in every method. It leaves out the frozen core's polarisation at Al. No quadrupole coupling is given for Au, as the field gradient there depends too much on the PAW file or on spin–orbit coupling. No zero-field splitting is given, since this method can't give one for spins on heavier atoms or on separate anions. The calculation is scalar-relativistic, with no spin–orbit coupling, and so has no g shift and no orbital term. It has no vibrations either. Nuclear spins, moments and abundances are from EasySpin's table, after Stone (IAEA INDC(NDS)-0658 and 0650).", "lab_check": "For transition-metal guests' own nuclei, the method missed its check against 28 measured couplings: HSE06's median error in a coupling's size was 39%, with 8 within 30%. DD-PBE0's was 39%, r²SCAN's 51% and PBEsol's 48%. Even the 16 d³ and d⁵ ions of V to Fe, which have little orbital moment, were all too small in size in HSE06, by 30 to 57%. The 5 d⁷ and d⁸ ions of Co, Ni and Cu, whose orbital term is left out, were all too large, by 15 to 216%. For nuclei other than transition-metal guests' own, the method passed its check against 73 measured couplings of 45 centres: HSE06's median error in a coupling's size was 7%, with 65 within 30%. DD-PBE0's was 7%, r²SCAN's 10% and PBEsol's 19%. HSE06's median error in 16 measured quadrupole couplings' sizes was 8%, and 58 of 71 centres had the point group of their source's model. Signs weren't checked, and many of the measured values were read from abstracts or from others' tables. Another 8 measured centres have no finished calculation.", "known_error": "In tests in HSE06 on a few centres, the largest coupling of the atom with the most spin changed by up to 7% in a cell twice as large (5 centres, in SiC, AlN, Si₃N₄ and HfO₂), by up to 3% with a higher cutoff and finer grids (9 centres), and by under 1% when relaxed further (10). In the first two of those tests, weaker couplings changed by up to 11% and 6%. All of those were at the Γ point. For five more centres in smaller cells of InGaZnO₄, In₂O₃ and ZnO, three of them at a mean-value point, the higher cutoff and finer grids changed none by over 4%. In narrower gaps the spin reaches further, and the errors are larger: for Se⁺ in Si, in PBEsol, 512 sites on a mesh changed the nearest Si's coupling by about 20%, and a weaker one by over a factor of two. Each PAW file was tested on a few small radicals or free ions, against all-electron X2C in PySCF in the same functional, with the coupling's operator by our own code. Each isotope below has VASP's error in a for the worst test with s-like spin, and for the worst with pure p or d spin, whose a comes from polarisation alone, where there was such a test. Those errors are percentages of the all-electron HSE06 value, and a positive one lies on the side away from zero. With p or d spin, much of r²SCAN's and PBEsol's difference from HSE06 in a is this error in the core's treatment, so b and the atoms' spins compare the functionals more fairly. The field gradients weren't tested in that way. Quadrupole couplings of B, Zn, Ga, Ge and In may be somewhat off. Searching 47 defects again, with three times the random moves, found a state that was over 0.1 eV lower at 5 of their 154 stable charges (3%), all in oxides.", "definitions": "Couplings are for H = S·A·I, with the state's whole spin S, and include the sign of the isotope's magnetic moment. The isotropic part a is the contact term. The axial part b is half of the dipolar principal value of largest size, so an axial tensor has a + 2b along its axis and a − b across it. At g = 2, 28.0 MHz splits a line by 1 mT. Vzz is the electric field gradient's principal value of largest size, and η is |Vxx − Vyy|/|Vzz|. In the methods other than HSE06, b and Vzz are from the principal values whose axes lie nearest to HSE06's. An atom's spin is the net spin, in electrons, of all the space that is nearer to it than to any other atom, so a vacancy's is shared among its neighbours. The parts by angular momentum are those within its PAW sphere, which misses much of a diffuse orbital and can take in some of a neighbour's. Places are in Å from the defect's middle. They and the axes are in the Cartesian frame of the primitive cell below. A small v is a vacancy.", "notes": ["Another state, with Sz = 1/2, was relaxed too, and in HSE06 lies 0.20 eV above this one. That one has opposed spins, and so is a mixture of spin states, whose own energies usually lie further apart.", "Spin lies in the d shell of Au. Except in high-spin d⁵ and octahedral d³, the missing orbital term can change its couplings by up to a factor of three, or even their sign.", "The quadrupole coupling of Al may be somewhat too small, through its PAW file."], "structure_in_HSE06": {"in_words": "One Au lies on a 4-fold site of Al, with 4 N at 2.11 to 2.12 Å.", "atoms_as_element_x_y_z_spin": ["Au 0.00 0.00 0.00 0.80", "N -1.73 -1.00 -0.67 0.46", "N 1.73 -1.00 -0.67 0.46", "N 0.00 2.01 -0.67 0.46", "N 0.00 0.00 2.12 0.42"]}, "spin_on_all_atoms_by_element": {"HSE06": {"Al": 0.08, "Au": 0.8, "N": 2.12}, "DD-PBE0": {"Al": 0.08, "Au": 0.8, "N": 2.12}, "r²SCAN": {"Al": 0.08, "Au": 0.81, "N": 2.11}, "PBEsol": {"Al": 0.14, "Au": 0.8, "N": 2.07}, "PBEsol on the mesh": {"Al": 0.14, "Au": 0.81, "N": 2.06}}, "isotopes": {"¹⁹⁷Au": {"I": "3/2", "γ/2π_MHz/T": 0.741, "Q_barn": 0.547, "natural_abundance_percent": 100.0, "tests_on_radicals": {"with pure d spin": {"all_electron_a_in_HSE06_MHz": -179, "VASP's_error_percent": {"HSE06": -9, "PBEsol": 14}}, "with s-like spin": {"all_electron_a_in_HSE06_MHz": 2786, "VASP's_error_percent": {"HSE06": 5, "r²SCAN": 8, "PBEsol": 12}}, "VASP's_error_in_b_in_HSE06_percent": 25}}, "¹⁴N": {"I": "1", "γ/2π_MHz/T": 3.078, "Q_barn": 0.02044, "natural_abundance_percent": 99.632, "tests_on_radicals": {"with s-like spin": {"all_electron_a_in_HSE06_MHz": 127, "VASP's_error_percent": {"HSE06": 2, "r²SCAN": 13, "PBEsol": 5}}, "with pure p spin": {"all_electron_a_in_HSE06_MHz": 26.2, "VASP's_error_percent": {"HSE06": 6, "r²SCAN": 67, "PBEsol": 22}}, "VASP's_error_in_b_in_HSE06_percent": 3}}, "²⁷Al": {"I": "5/2", "γ/2π_MHz/T": 11.103, "Q_barn": 0.1466, "natural_abundance_percent": 100.0, "tests_on_radicals": {"with s-like spin": {"all_electron_a_in_HSE06_MHz": 640, "VASP's_error_percent": {"HSE06": -1, "r²SCAN": -5, "PBEsol": 0}}, "with pure p spin": {"all_electron_a_in_HSE06_MHz": -118, "VASP's_error_percent": {"HSE06": 4, "r²SCAN": 11, "PBEsol": -4}}, "VASP's_error_in_b_in_HSE06_percent": 0}}}, "about_the_shells": "No symmetry was imposed on the runs. The approximate point group has those of the crystal's operations that keep the nearby atoms within 0.07 Å (0.2 Å in a flexible network, if its bonds match), and the main spins and their couplings within 15%, in HSE06 or on a mesh if one was run. Spins and tensors are averaged over it, since the supercell and its k-point often have less symmetry than the defect. Where they split like nuclei by more than that, the group found is too low. A shell is the nuclei of one element that lie about as far from the defect's middle and whose principal values match within about 5% of the largest, by symmetry or by chance. Its values are their mean, and its place, neighbours and axis are those of one of them. Only the defect's own atoms, those with the most spin and the most strongly coupled are given, and none that lies nearly as close to the defect's image in the next cell. The values are for one frozen structure, whose spin can be gathered on fewer atoms than ESR finds. A real centre that hops or tunnels between like distortions shows their average, and one on another of the host's sites may differ.", "approximate_point_group": "C3v", "shells": [{"nucleus": "¹⁹⁷Au", "count": 1, "role": "the defect's own and the one with the most spin in HSE06", "place_Å": "0.00 0.00 0.00", "neighbours": "4 N at 2.11 to 2.12 Å", "spin_on_each_atom": {"HSE06": 0.799, "DD-PBE0": 0.803, "r²SCAN": 0.808, "PBEsol": 0.798, "PBEsol on the mesh": 0.805}, "spin_in_its_sphere_in_HSE06": {"s": -0.042, "p": 0.164, "d": 0.631}, "isotropic_a_MHz": {"HSE06": -134, "DD-PBE0": -132, "r²SCAN": -109, "PBEsol": -63.1, "PBEsol on the mesh": -63.3}, "core's_part_of_a_in_HSE06_MHz": -36.6, "axial_b_MHz": {"HSE06": -0.41, "DD-PBE0": -0.41, "r²SCAN": -0.39, "PBEsol": -0.37, "PBEsol on the mesh": -0.43}, "principal_values_in_HSE06_MHz": [-135, -133, -133], "axis_of_b_in_HSE06": "0.00 0.00 1.00"}, {"nucleus": "¹⁴N", "count": 3, "place_Å": "-1.73 -1.00 -0.67", "from_the_nearest_atom_with_the_most_spin_Å": 2.11, "neighbours": "3 Al at 1.89 to 1.91 Å and 1 Au at 2.11 Å", "spin_on_each_atom": {"HSE06": 0.462, "DD-PBE0": 0.46, "r²SCAN": 0.442, "PBEsol": 0.41, "PBEsol on the mesh": 0.409}, "spin_in_its_sphere_in_HSE06": {"s": 0.012, "p": 0.312}, "isotropic_a_MHz": {"HSE06": 5.69, "DD-PBE0": 5.55, "r²SCAN": 10.0, "PBEsol": 4.35, "PBEsol on the mesh": 4.51}, "core's_part_of_a_in_HSE06_MHz": -7.79, "axial_b_MHz": {"HSE06": 6.19, "DD-PBE0": 6.16, "r²SCAN": 5.76, "PBEsol": 4.72, "PBEsol on the mesh": 4.75}, "principal_values_in_HSE06_MHz": [18.1, -0.87, -0.13], "axis_of_b_in_HSE06": "0.82 0.47 0.32", "quadrupole_coupling_eQVzz/h_MHz": {"HSE06": 4.33, "DD-PBE0": 4.31, "r²SCAN": 4.05, "PBEsol": 3.62, "PBEsol on the mesh": 3.65}, "η_in_HSE06": 0.02}, {"nucleus": "¹⁴N", "count": 1, "place_Å": "0.00 0.00 2.12", "from_the_nearest_atom_with_the_most_spin_Å": 2.12, "neighbours": "3 Al at 1.89 to 1.90 Å and 1 Au at 2.12 Å", "spin_on_each_atom": {"HSE06": 0.418, "DD-PBE0": 0.416, "r²SCAN": 0.401, "PBEsol": 0.373, "PBEsol on the mesh": 0.376}, "spin_in_its_sphere_in_HSE06": {"s": 0.012, "p": 0.283}, "isotropic_a_MHz": {"HSE06": 5.87, "DD-PBE0": 5.72, "r²SCAN": 9.71, "PBEsol": 4.52, "PBEsol on the mesh": 4.69}, "core's_part_of_a_in_HSE06_MHz": -7.08, "axial_b_MHz": {"HSE06": 5.69, "DD-PBE0": 5.66, "r²SCAN": 5.34, "PBEsol": 4.43, "PBEsol on the mesh": 4.49}, "principal_values_in_HSE06_MHz": [17.3, 0.17, 0.17], "axis_of_b_in_HSE06": "0.00 0.00 1.00", "quadrupole_coupling_eQVzz/h_MHz": {"HSE06": 4.07, "DD-PBE0": 4.05, "r²SCAN": 3.84, "PBEsol": 3.48, "PBEsol on the mesh": 3.48}, "η_in_HSE06": 0.0}, {"nucleus": "²⁷Al", "count": 6, "place_Å": "1.60 2.74 0.02", "from_the_nearest_atom_with_the_most_spin_Å": 3.17, "neighbours": "4 N at 1.87 to 1.89 Å", "spin_on_each_atom": {"HSE06": 0.006, "DD-PBE0": 0.006, "r²SCAN": 0.006, "PBEsol": 0.01, "PBEsol on the mesh": 0.011}, "spin_in_its_sphere_in_HSE06": {"s": -0.001, "p": -0.002, "d": 0.004}, "isotropic_a_MHz": {"HSE06": -3.72, "DD-PBE0": -3.6, "r²SCAN": -3.24, "PBEsol": -1.55, "PBEsol on the mesh": -0.63}, "axial_b_MHz": {"HSE06": 0.44, "DD-PBE0": 0.45, "r²SCAN": 0.46, "PBEsol": 0.56, "PBEsol on the mesh": 0.55}, "principal_values_in_HSE06_MHz": [-4.29, -4.04, -2.83], "axis_of_b_in_HSE06": "0.79 0.52 0.31", "quadrupole_coupling_eQVzz/h_MHz": {"HSE06": -3.04, "DD-PBE0": -3.05, "r²SCAN": -2.9, "PBEsol": -2.89, "PBEsol on the mesh": -2.85}, "η_in_HSE06": 0.9}, {"nucleus": "²⁷Al", "count": 3, "place_Å": "-1.58 -0.91 -2.57", "from_the_nearest_atom_with_the_most_spin_Å": 3.15, "neighbours": "4 N at 1.87 to 1.91 Å", "spin_on_each_atom": {"HSE06": 0.004, "DD-PBE0": 0.004, "r²SCAN": 0.004, "PBEsol": 0.007, "PBEsol on the mesh": 0.007}, "spin_in_its_sphere_in_HSE06": {"s": -0.001, "p": -0.001, "d": 0.003}, "isotropic_a_MHz": {"HSE06": -3.26, "DD-PBE0": -3.17, "r²SCAN": -3.2, "PBEsol": -1.84, "PBEsol on the mesh": -1.83}, "axial_b_MHz": {"HSE06": 0.47, "DD-PBE0": 0.48, "r²SCAN": 0.47, "PBEsol": 0.57, "PBEsol on the mesh": 0.56}, "principal_values_in_HSE06_MHz": [-3.94, -3.53, -2.32], "axis_of_b_in_HSE06": "0.07 0.04 1.00", "quadrupole_coupling_eQVzz/h_MHz": {"HSE06": 5.27, "DD-PBE0": 5.27, "r²SCAN": 5.01, "PBEsol": 4.93, "PBEsol on the mesh": 4.89}, "η_in_HSE06": 0.4}, {"nucleus": "²⁷Al", "count": 3, "place_Å": "1.60 -0.92 2.54", "from_the_nearest_atom_with_the_most_spin_Å": 3.14, "neighbours": "4 N at 1.88 to 1.89 Å", "spin_on_each_atom": {"HSE06": 0.004, "DD-PBE0": 0.004, "r²SCAN": 0.004, "PBEsol": 0.007, "PBEsol on the mesh": 0.007}, "spin_in_its_sphere_in_HSE06": {"s": -0.001, "p": -0.001, "d": 0.003}, "isotropic_a_MHz": {"HSE06": -3.05, "DD-PBE0": -2.95, "r²SCAN": -2.72, "PBEsol": -1.42, "PBEsol on the mesh": -1.51}, "axial_b_MHz": {"HSE06": 0.43, "DD-PBE0": 0.44, "r²SCAN": 0.45, "PBEsol": 0.55, "PBEsol on the mesh": 0.56}, "principal_values_in_HSE06_MHz": [-3.7, -3.26, -2.18], "axis_of_b_in_HSE06": "0.80 -0.46 0.38", "quadrupole_coupling_eQVzz/h_MHz": {"HSE06": 3.57, "DD-PBE0": 3.57, "r²SCAN": 3.41, "PBEsol": 3.45, "PBEsol on the mesh": 3.46}, "η_in_HSE06": 0.09}, {"nucleus": "¹⁴N", "count": 1, "place_Å": "0.00 0.00 -3.07", "from_the_nearest_atom_with_the_most_spin_Å": 3.07, "neighbours": "4 Al at 1.89 to 1.93 Å", "spin_on_each_atom": {"HSE06": 0.034, "DD-PBE0": 0.034, "r²SCAN": 0.036, "PBEsol": 0.04, "PBEsol on the mesh": 0.04}, "spin_in_its_sphere_in_HSE06": {"s": 0.002, "p": 0.024}, "isotropic_a_MHz": {"HSE06": 1.25, "DD-PBE0": 1.25, "r²SCAN": 1.63, "PBEsol": 1.24, "PBEsol on the mesh": 1.26}, "core's_part_of_a_in_HSE06_MHz": -0.57, "axial_b_MHz": {"HSE06": 0.47, "DD-PBE0": 0.46, "r²SCAN": 0.48, "PBEsol": 0.45, "PBEsol on the mesh": 0.46}, "principal_values_in_HSE06_MHz": [2.18, 0.79, 0.79], "axis_of_b_in_HSE06": "0.00 0.00 1.00", "quadrupole_coupling_eQVzz/h_MHz": {"HSE06": 0.19, "DD-PBE0": 0.18, "r²SCAN": 0.18, "PBEsol": 0.15, "PBEsol on the mesh": 0.14}, "η_in_HSE06": 0.0}, {"nucleus": "¹⁴N", "count": 6, "place_Å": "-4.67 -0.90 -0.59", "from_the_nearest_atom_with_the_most_spin_Å": 4.8, "neighbours": "4 Al at 1.87 to 1.90 Å", "spin_on_each_atom": {"HSE06": 0.026, "DD-PBE0": 0.026, "r²SCAN": 0.03, "PBEsol": 0.034, "PBEsol on the mesh": 0.03}, "spin_in_its_sphere_in_HSE06": {"s": 0.001, "p": 0.02}, "isotropic_a_MHz": {"HSE06": 0.76, "DD-PBE0": 0.75, "r²SCAN": 1.03, "PBEsol": 0.62, "PBEsol on the mesh": 0.77}, "core's_part_of_a_in_HSE06_MHz": -0.48, "axial_b_MHz": {"HSE06": 0.54, "DD-PBE0": 0.54, "r²SCAN": 0.61, "PBEsol": 0.64, "PBEsol on the mesh": 0.55}, "principal_values_in_HSE06_MHz": [1.83, 0.23, 0.22], "axis_of_b_in_HSE06": "1.00 0.00 0.02", "quadrupole_coupling_eQVzz/h_MHz": {"HSE06": -0.04, "DD-PBE0": -0.04, "r²SCAN": -0.05, "PBEsol": -0.06, "PBEsol on the mesh": -0.04}}], "agreement_between_methods": {"about": "Each is against HSE06. The overlap is 1 − Σ|s − s′|/Σ(|s| + |s′|) over all atoms, and is 1 where their spins are the same. The counts and the mean are over the shells above that have a principal value of 5 MHz or more in HSE06, and the mean is of the changes' sizes, in the principal value whose axis lies nearest to that of HSE06's largest. DD-PBE0 has nearly HSE06's share of exact exchange in this host, so their agreement is little test.", "DD-PBE0": {"overlap_of_the_atoms'_spins": 1.0, "shells_with_the_same_sign_of_a": "3 of 3", "same_strongest_shell": true, "mean_change_in_the_largest_principal_value_percent": 1}, "r²SCAN": {"overlap_of_the_atoms'_spins": 0.97, "shells_with_the_same_sign_of_a": "3 of 3", "same_strongest_shell": true, "mean_change_in_the_largest_principal_value_percent": 19}, "PBEsol": {"overlap_of_the_atoms'_spins": 0.93, "shells_with_the_same_sign_of_a": "3 of 3", "same_strongest_shell": true, "mean_change_in_the_largest_principal_value_percent": 33}}, "host_crystal": {"space_group": "P6_3mc", "primitive_cell_Å": ["3.1071 0.0000 0.0000", "-1.5536 2.6908 0.0000", "0.0000 0.0000 4.9789"], "supercell_matrix": [[-4, 0, 0], [1, -2, 2], [2, 5, 0]], "nearest_image_Å": 12.4}, "run_times": ["a rough start in PBEsol or PBEsol+U, an HSE06 relaxation, and the couplings in HSE06 and then in the three other methods, and in PBEsol on a mesh, in VASP (160 atoms): 3,685 s on 16 vCPUs (AMD EPYC).", "a rough start in PBEsol or PBEsol+U and an HSE06 relaxation of the other state, in VASP (160 atoms): 1,646 s on 16 vCPUs (AMD EPYC)."]}